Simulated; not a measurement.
{"material": "P6₃/mmc Ti₃Al(10-10) on Im-3m Nb(110)", "family": "joints between two conductors", "design": {"substrate": "Nb", "film": "Ti3Al", "fit": 1}, "method": "One abrupt interface between two stoichiometric slabs in vacuum, at 0 K, with the film strained to the substrate. Indices are on the axes of each space group's standard setting. Each crystal was relaxed beforehand in r²SCAN+rVV10 in VASP. The learned potential PET-MAD ranked its faces and endings, and with D3 chose the arrangement, and but for magnetic metals and some other magnets set the film's thinning and inner displacements and each slab's far face, which DFT holds as they are. r²SCAN+rVV10 in our DFT code (PAW, 480 eV, dipole correction) relaxed up to 6 Å on each side of the interface, and the same atoms of each slab alone, for up to three pairs of endings. The values are those of the pair with the highest work of separation less the cost of its two cuts, which is the potential's less what the bare slabs gain in DFT.", "check_against_measurements": {"summary": "The works were compared with published values for 30 pairs. The 6 pairs of solid elements, whose values rest on estimated surface energies, were 0.27 J/m² off (root mean square), but the 24 of a metal on a carbide, nitride or boride, mostly measured as liquid drops and then raised by 28% (the median by which the solid metals' calculated surface energies exceed their liquids' measured surface tensions), were 1.3 J/m² too high on average, and their differences hardly beat predicting none (1.15 against 1.26 J/m²). The work functions of 41 faces, nearly all of elements, were 0.31 eV off, and 0.11 eV too low on average. Works between other compounds, and the distance, are unchecked. About a fifth of the library was added after this comparison: most of its magnets, ordered alloys and semimetals, every crystal of over 24 atoms, and those with Pr, Nd or a noble gas.", "properties": {"work of separation": {"bar": "missed, with an error in a change of 1.18 J/m², against a bar of 0.45 and 1.44 for predicting no change", "least_change_taken_as_resolved": "1.45 J/m²"}, "contact potential": {"bar": "missed, with an error in a change of 0.41 eV, against a bar of 0.30 and 0.82 for predicting no change", "least_change_taken_as_resolved": "0.45 eV"}}}, "warnings": ["Nothing tests how far the two crystals would react in time, or whether this interface could be grown. Other faces, endings or oxygen contents can give very different values."], "substrate": {"formula": "Nb", "space_group": "Im-3m", "lattice_lengths_A": [3.294, 3.294, 3.294], "face": "(110)", "cells_in_the_ending": 1, "outer_planes_before_relaxing": "Nb, Nb at 2.3 Å", "bare_work_function_eV": 4.69}, "film": {"formula": "Ti3Al", "space_group": "P6_3/mmc", "lattice_lengths_A": [5.74, 5.74, 4.624], "face": "(10-10)", "cells_in_the_ending": 1, "outer_planes_before_relaxing": "TiAl, Ti₂ at 0.8 Å, Ti₂ at 2.5 Å", "on_the_relaxed_bare_face": "each element's outermost atom lies at a depth of 0.0 Å for Ti and 0.2 Å for Al", "note": "The lattice lengths are the unstrained crystal's, and the bare levels the strained film's.", "bare_work_function_eV": 4.09}, "fit": "3 cells of Ti₃Al(10-10) on 10 of Nb(110), with [0001] along [1-10], in 76.7 Å² and 122 atoms; the film is strained by +0.8% and −4.4% in the plane and +2.2% along its normal", "values": {"work_of_separation_J_per_m2": 3.95, "shortest_distance_across_A": 2.57, "contact_potential_eV": -0.6}, "standard_errors": {"work_of_separation_J_per_m2": 0.02, "contact_potential_eV": 0.32, "shortest_distance_across_A": 0.08}, "definitions": {"work_of_separation_J_per_m2": "The energy to part the interface into two relaxed slabs, with the film still strained.", "shortest_distance_across_A": "The shortest distance between an atom of the substrate and one of the film.", "contact_potential_eV": "The film's work function less the substrate's, on the bare faces that join.", "standard_errors": "Rough allowances for tied endings, a field in a slab, charge in r²SCAN's bands or a semimetal's gap on the k-mesh. They aren't statistical, and leave out the method's own error."}, "search": ["the learned potential PET-MAD, with D3's dispersion, relaxed 32 placings of 2 pairs of endings, and has a work of separation of 4.26 J/m² for this one", "Ti₃Al ends, before relaxing and in one cell of its face, in TiAl, Ti₂ at 0.8 Å, Ti₂ at 2.5 Å"], "other_endings": ["in the same DFT with Ti₃Al ending in Ti₂, TiAl at 0.8 Å, TiAl at 2.5 Å, which ranks 0.08 J/m² behind: contact potential −1.24 eV and work of separation 4.00 J/m², with a bare work function of 3.45 eV for Ti₃Al and Ti–Nb nearest across (its joined cell's furthest atom, of Nb, moved 0.29 Å)", "another pair of endings ties with the first, in this ranking or in the potential's alone, so its values could have come first"], "bonding": "shortest distance across 2.57 Å (Ti–Nb, the film's atom first); contacts within 1.17 times their covalent radii and 0.7 Å of both atoms' shortest: Ti–Nb 27.4 per nm² at 2.57–3.26 Å, Al–Nb 10.4 per nm² at 2.65–3.32 Å", "structure": {"cell_A": [[-3.804, 2.69, 0.0], [-9.51, -13.449, 0.0], [0.0, 0.0, 38.4]], "symbols": "Nb Nb Nb Nb Nb Nb Nb Nb Nb Nb Nb Nb Nb Nb Nb Nb Nb Nb Nb Nb Nb Nb Nb Nb Nb Nb Nb Nb Nb Nb Nb Nb Nb Nb Nb Nb Nb Nb Nb Nb Nb Nb Nb Nb Nb Nb Nb Nb Nb Nb Ti Al Ti Ti Ti Ti Al Ti Ti Al Ti Ti Ti Ti Al Ti Ti Al Ti Ti Ti Ti Al Ti Ti Al Ti Ti Ti Ti Al Ti Ti Al Ti Ti Ti Ti Al Ti Ti Al Ti Ti Ti Ti Al Ti Ti Al Ti Ti Ti Ti Al Ti Ti Al Ti Ti Ti Ti Al Ti Ti Al Ti Ti Ti Ti Al Ti", "substrate_atoms": 50, "positions_from_the_learned_potential_A": [[-10.46, -10.76, 6.79], [-9.51, -9.42, 9.01], [-10.46, -10.76, 11.36], [-9.58, -9.36, 13.69], [-10.58, -10.67, 16.12], [-11.41, -8.07, 6.79], [-6.66, -9.42, 9.01], [-7.61, -10.76, 11.36], [-6.73, -9.36, 13.67], [-7.71, -10.63, 15.85], [-8.56, -8.07, 6.79], [-7.61, -6.73, 9.01], [-8.56, -8.07, 11.36], [-7.67, -6.68, 13.7], [-8.73, -7.95, 16.1], [-9.51, -5.38, 6.79], [-4.76, -6.73, 9.01], [-9.51, -5.38, 11.36], [-4.76, -6.7, 13.67], [-5.85, -8.02, 15.86], [-6.66, -5.38, 6.79], [-5.71, -4.04, 9.01], [-6.66, -5.38, 11.36], [-5.68, -4.06, 13.69], [-6.76, -5.3, 16.14], [-7.61, -2.69, 6.79], [-2.86, -4.04, 9.01], [-3.8, -5.38, 11.36], [-6.58, -1.38, 13.68], [-7.53, -2.78, 15.99], [-4.76, -2.69, 6.79], [-3.81, -1.35, 9.01], [-4.75, -2.69, 11.36], [-3.73, -1.39, 13.67], [-4.65, -2.83, 15.97], [-5.71, -0.0, 6.79], [-0.95, -1.35, 9.01], [-1.9, -2.69, 11.36], [-4.7, 1.29, 13.69], [-5.45, -0.17, 16.07], [-2.86, -0.0, 6.79], [-1.9, 1.34, 9.01], [-2.85, -0.0, 11.36], [-11.39, -12.11, 13.69], [-2.71, -0.04, 15.99], [-3.81, 2.69, 6.79], [-8.56, -12.11, 9.01], [0.0, 0.0, 11.36], [-8.59, -12.1, 13.66], [-13.23, -10.78, 15.98], [-10.93, -9.81, 31.61], [-3.0, 1.4, 31.47], [-9.82, -12.28, 30.61], [-1.89, -1.07, 30.62], [-3.8, 0.26, 29.04], [-11.71, -10.91, 29.03], [-1.1, 0.05, 28.13], [-2.68, -2.19, 28.03], [-3.0, 1.4, 26.58], [-10.93, -9.81, 26.47], [-1.89, -1.07, 25.59], [-9.81, -12.27, 25.59], [-11.72, -10.92, 23.95], [-3.8, 0.27, 23.95], [-2.68, -2.19, 23.07], [-1.1, 0.05, 22.96], [-10.91, -9.82, 21.47], [-3.03, 1.41, 21.4], [-9.84, -12.28, 20.61], [-1.94, -1.04, 20.6], [-3.96, 0.37, 18.81], [-11.77, -10.95, 18.87], [-1.23, 0.12, 18.27], [-2.96, -1.99, 18.1], [-7.76, -5.32, 31.61], [-9.34, -7.57, 31.47], [-6.65, -7.8, 30.61], [-8.23, -10.03, 30.62], [-10.14, -8.71, 29.04], [-8.54, -6.43, 29.03], [-7.44, -8.91, 28.13], [-9.02, -11.16, 28.03], [-9.34, -7.57, 26.58], [-7.76, -5.33, 26.47], [-8.23, -10.04, 25.59], [-6.64, -7.78, 25.59], [-8.55, -6.44, 23.95], [-10.14, -8.7, 23.95], [-9.02, -11.16, 23.07], [-7.44, -8.91, 22.96], [-7.74, -5.34, 21.47], [-9.27, -7.62, 21.34], [-6.57, -7.87, 20.55], [-8.14, -10.08, 20.54], [-9.93, -8.85, 18.73], [-8.33, -6.57, 18.75], [-7.18, -9.08, 18.1], [-8.89, -11.33, 18.11], [-4.59, -0.84, 31.61], [-6.17, -3.08, 31.47], [-3.48, -3.31, 30.61], [-5.06, -5.55, 30.62], [-6.97, -4.22, 29.04], [-5.37, -1.95, 29.03], [-4.27, -4.43, 28.13], [-5.85, -6.67, 28.03], [-6.17, -3.09, 26.58], [-4.59, -0.85, 26.47], [-5.06, -5.56, 25.59], [-3.47, -3.3, 25.59], [-5.38, -1.96, 23.95], [-6.97, -4.22, 23.95], [-5.85, -6.67, 23.07], [-4.27, -4.43, 22.96], [-4.62, -0.82, 21.48], [-6.2, -3.06, 21.4], [-3.54, -3.27, 20.59], [-5.08, -5.52, 20.61], [-6.99, -4.14, 18.9], [-5.56, -1.83, 18.79], [-4.43, -4.32, 18.25], [-5.65, -6.72, 18.13]], "relaxed_positions_A": [[-10.46, -10.76, 6.79], [-9.51, -9.42, 9.01], [-10.46, -10.76, 11.36], [-9.61, -9.36, 13.67], [-10.61, -10.67, 16.12], [-11.41, -8.07, 6.79], [-6.66, -9.42, 9.01], [-7.61, -10.76, 11.36], [-6.76, -9.35, 13.65], [-7.73, -10.61, 15.84], [-8.56, -8.07, 6.79], [-7.61, -6.73, 9.01], [-8.56, -8.07, 11.36], [-7.69, -6.65, 13.68], [-8.75, -7.95, 16.1], [-9.51, -5.38, 6.79], [-4.76, -6.73, 9.01], [-9.51, -5.38, 11.36], [-4.76, -6.7, 13.64], [-5.89, -8.03, 15.84], [-6.66, -5.38, 6.79], [-5.71, -4.04, 9.01], [-6.66, -5.38, 11.36], [-5.68, -4.07, 13.66], [-6.79, -5.28, 16.13], [-7.61, -2.69, 6.79], [-2.86, -4.04, 9.01], [-3.8, -5.38, 11.36], [-6.57, -1.38, 13.67], [-7.54, -2.78, 15.98], [-4.76, -2.69, 6.79], [-3.81, -1.35, 9.01], [-4.75, -2.69, 11.36], [-3.74, -1.39, 13.64], [-4.67, -2.85, 15.93], [-5.71, -0.0, 6.79], [-0.95, -1.35, 9.01], [-1.9, -2.69, 11.36], [-4.7, 1.28, 13.67], [-5.45, -0.19, 16.09], [-2.86, -0.0, 6.79], [-1.9, 1.34, 9.01], [-2.85, 0.0, 11.36], [-11.38, -12.12, 13.66], [-2.69, -0.04, 15.94], [-3.81, 2.69, 6.79], [-8.56, -12.11, 9.01], [0.0, 0.0, 11.36], [-8.59, -12.11, 13.63], [-13.23, -10.8, 15.97], [-10.92, -9.8, 31.63], [-3.0, 1.4, 31.48], [-9.81, -12.27, 30.63], [-1.89, -1.06, 30.63], [-3.8, 0.27, 29.05], [-11.7, -10.91, 29.05], [-1.09, 0.06, 28.15], [-2.68, -2.18, 28.04], [-3.0, 1.4, 26.59], [-10.92, -9.81, 26.48], [-1.89, -1.07, 25.6], [-9.81, -12.26, 25.6], [-11.71, -10.92, 23.96], [-3.79, 0.27, 23.96], [-2.68, -2.18, 23.08], [-1.09, 0.06, 22.97], [-10.91, -9.81, 21.49], [-3.02, 1.41, 21.39], [-9.84, -12.25, 20.62], [-1.92, -1.05, 20.61], [-3.97, 0.39, 18.81], [-11.76, -10.93, 18.87], [-1.24, 0.13, 18.26], [-2.99, -1.97, 18.08], [-7.75, -5.32, 31.63], [-9.34, -7.56, 31.48], [-6.64, -7.79, 30.63], [-8.22, -10.03, 30.63], [-10.14, -8.7, 29.05], [-8.53, -6.43, 29.05], [-7.43, -8.91, 28.15], [-9.02, -11.15, 28.04], [-9.34, -7.56, 26.59], [-7.75, -5.32, 26.48], [-8.23, -10.04, 25.6], [-6.64, -7.78, 25.6], [-8.54, -6.44, 23.96], [-10.13, -8.69, 23.96], [-9.02, -11.15, 23.08], [-7.43, -8.91, 22.97], [-7.75, -5.33, 21.5], [-9.27, -7.61, 21.33], [-6.56, -7.84, 20.56], [-8.15, -10.09, 20.56], [-9.9, -8.89, 18.72], [-8.27, -6.59, 18.72], [-7.15, -9.1, 18.12], [-8.85, -11.37, 18.07], [-4.58, -0.84, 31.63], [-6.17, -3.08, 31.48], [-3.47, -3.31, 30.63], [-5.06, -5.54, 30.63], [-6.97, -4.22, 29.05], [-5.36, -1.94, 29.05], [-4.26, -4.43, 28.15], [-5.85, -6.67, 28.04], [-6.17, -3.08, 26.59], [-4.58, -0.84, 26.48], [-5.06, -5.55, 25.6], [-3.47, -3.3, 25.6], [-5.37, -1.95, 23.96], [-6.96, -4.21, 23.96], [-5.85, -6.67, 23.08], [-4.26, -4.43, 22.97], [-4.59, -0.83, 21.5], [-6.19, -3.06, 21.39], [-3.51, -3.28, 20.6], [-5.09, -5.52, 20.63], [-6.99, -4.14, 18.89], [-5.57, -1.81, 18.79], [-4.43, -4.31, 18.25], [-5.59, -6.75, 18.08]], "largest_force_eV_per_A": 0.033}, "run_times": ["structure search with the learned potential PET-MAD and D3 (122 atoms): 234 s on 16 vCPUs (AMD EPYC).", "r²SCAN+rVV10 relaxation of a slab in our DFT code, 5 runs (50 to 122 atoms): 123 to 487 s each on 16 vCPUs (AMD EPYC, Intel Xeon).", "r²SCAN+rVV10 single point of a slab in our DFT code, 5 runs (50 to 122 atoms): 52 to 365 s each on 16 vCPUs (AMD EPYC, Intel Xeon)."]}